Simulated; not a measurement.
{"material": "amorphous Sb₁₇Sn₅Se₇₈", "nominal_atomic_percent": {"Sb": 17.0, "Se": 78.0, "Sn": 5.0}, "how_its_cells_were_made": "A learned potential (a NEP) cooled 6 melts of about 100 atoms (starting temperature 1200 K) at 0.7 K/ps, under 0.3 GPa, and another, PET-MAD, annealed them. VASP, in r²SCAN+rVV10 without spin, then relaxed each glass's atoms and volume at 0 K. The melts were cooled under a load, which was chosen to bring six trial glasses near their measured densities. So fast a quench leaves more disorder than a real glass has, and the composition may really crystallise or unmix.", "cell": "Number 2 of 6. One cell's values scatter about the glass's.", "atoms_in_the_cell": {"Sb": 16, "Se": 76, "Sn": 5}, "structure": {"method": "A learned potential's quench, last relaxed in r²SCAN+rVV10 by our DFT code.", "cubic_cell_side_angstrom": 14.382, "positions_angstrom": {"Sb": [[6.9, 13.1, 3.08], [3.6, 0.42, 1.42], [10.1, 0.44, 13.59], [7.35, 1.19, 6.3], [1.2, 11.41, 3.37], [10.07, 12.78, 5.75], [9.41, 7.62, 2.92], [12.95, 4.75, 1.8], [5.09, 8.81, 7.42], [5.11, 5.24, 5.77], [8.3, 0.69, 10.15], [11.32, 5.4, 11.79], [3.21, 7.56, 12.06], [5.75, 7.56, 0.55], [8.93, 9.1, 6.59], [4.93, 12.37, 12.96]], "Se": [[10.65, 3.89, 9.78], [3.32, 12.26, 0.58], [5.61, 0.82, 8.63], [9.34, 1.48, 4.49], [10.64, 14.29, 11.12], [3.16, 10.13, 11.42], [5.89, 3.43, 3.98], [4.57, 14.11, 3.76], [3.28, 8.55, 0.31], [13.69, 8.44, 6.43], [9.47, 0.85, 7.79], [2.19, 1.05, 12.72], [1.47, 3.88, 10.58], [5.18, 10.2, 2.73], [13.68, 14.06, 5.62], [10.56, 7.13, 7.19], [0.04, 0.54, 11.93], [3.93, 10.95, 8.41], [13.59, 13.37, 13.5], [8.12, 6.11, 5.49], [11.93, 3.6, 3.91], [10.11, 8.57, 10.35], [12.57, 2.69, 9.16], [1.24, 10.8, 12.64], [0.39, 5.97, 10.18], [8.45, 4.14, 6.81], [3.97, 3.32, 2.71], [4.18, 7.03, 4.11], [9.88, 8.36, 0.43], [6.1, 8.46, 4.05], [13.17, 11.03, 1.2], [1.32, 0.47, 2.78], [5.23, 3.15, 8.5], [2.68, 4.59, 13.9], [9.51, 12.39, 14.33], [7.84, 11.29, 11.6], [7.43, 12.59, 9.71], [3.51, 4.28, 11.62], [13.92, 7.45, 14.04], [11.8, 0.25, 2.73], [7.32, 8.93, 8.66], [13.59, 4.03, 7.47], [11.99, 7.52, 3.49], [12.36, 8.09, 8.37], [6.62, 10.02, 0.73], [7.53, 1.17, 13.22], [4.15, 7.01, 9.18], [9.12, 6.71, 11.45], [1.32, 0.42, 6.54], [1.07, 5.05, 2.6], [10.28, 3.92, 13.74], [7.26, 4.3, 8.87], [5.77, 7.22, 12.36], [8.06, 1.03, 2.59], [0.84, 8.8, 3.57], [9.75, 11.07, 3.72], [13.92, 11.71, 5.37], [3.22, 10.53, 4.91], [13.23, 11.9, 10.0], [8.3, 5.0, 0.07], [4.75, 4.37, 0.63], [8.63, 5.16, 2.37], [4.05, 12.17, 6.37], [10.07, 10.43, 11.75], [6.36, 14.03, 0.16], [3.82, 14.24, 11.49], [2.76, 4.04, 6.03], [1.04, 0.31, 8.87], [1.12, 9.4, 7.62], [13.57, 2.9, 14.38], [1.31, 5.9, 5.93], [1.0, 12.35, 9.08], [13.59, 2.82, 5.43], [13.83, 10.04, 11.33], [10.44, 10.97, 7.55], [7.4, 12.86, 5.74]], "Sn": [[1.75, 6.99, 8.22], [1.31, 7.36, 1.52], [12.26, 8.64, 1.23], [13.77, 0.64, 1.12], [11.06, 12.33, 1.94]]}}, "density": {"method": "The volume that VASP's r²SCAN+rVV10 gave after the learned potential's quench.", "known_error": "It was about 4% under the measured density in 32 chalcogenide glasses and films.", "g_per_cm3": 4.77}, "thermal_conductivity": {"method": "Calculated by the harmonic theory of Allen and Feldman, in r²SCAN+rVV10 without spin, by our plane-wave PAW DFT code. That relaxed the cell's atoms again at its volume, to 0.003 eV/Å, and found its force constants by perturbation theory, at 300 eV and Γ. They were interpolated to 4×4×4 wavevectors, with the long-ranged forces of the Born charges. A mode's diffusivity sums its couplings to the others by the heat flux, and we gave that sum's delta function a Gaussian's standard deviation of 0.33 meV, which is four spacings of the lower half of the modes. The modes have Bose–Einstein statistics, and the structure is frozen at every temperature. Anharmonicity, the long free paths of sound waves, any electrons' heat and a film's interfaces are left out.", "known_error": "It usually reads low, and it failed its check on changes. For about 35 chalcogenide glasses and films at room temperature, it gave a median of about 0.75 of the measured value, and 0.6 to 1.15 for eight in ten. Most bulk selenides read about 0.7, as did Ge₂Sb₂Te₅, the best-measured film, while one laboratory's films and two Te-rich glasses mostly read high. It followed the changes among bulk Ge–Ga–Se glasses, but among like tellurides it did worse than assuming none. Other temperatures are unchecked, and many such glasses soften or crystallise below 600 K.", "at_300_k_w_per_m_k": 0.148, "along_x_y_and_z_at_300_k_w_per_m_k": [0.141, 0.136, 0.168], "by_temperature_w_per_m_k": {"100 K": 0.136, "150 K": 0.143, "200 K": 0.146, "250 K": 0.148, "300 K": 0.148, "400 K": 0.149, "500 K": 0.15, "600 K": 0.15}}, "run_times": ["r²SCAN+rVV10 relaxation, perturbation theory with a field and Allen–Feldman sums in our DFT code (97 atoms): 1,006 s on 16 vCPUs (AMD EPYC)."]}